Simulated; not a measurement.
{"formula": "FeRh9Zn2", "space_group": "P4/mmm", "property": "electric field gradients and quadrupole couplings", "method": {"name": "r²SCAN", "program": "dft", "known_error": "In our tests on 74 crystals, none a known magnet or with a U, 83 quadrupole couplings lay typically 10% from the measured ones, but small ones can be far off, and in four salts with nearly degenerate d orbitals Fe's Mössbauer splittings were mostly 1.6 to 3 times too large."}, "notes": ["The gradients are for atoms at rest. Vzz is the tensor's principal value of largest size. A coupling is the size of eQVzz/h, for the isotope's tabulated quadrupole moment Q (Stone, IAEA, INDC(NDS)-0833, 2021). A site's number counts its element's sites in the structure's order.", "The gradients are those of the magnetic state, whose order, uneven filling of the orbitals or slight distortion can give a site a gradient or an asymmetry that the structure's symmetry forbids. Where it makes a site's atoms differ, the largest is given. An NQR line leaves out the hyperfine field of that order, which would split it.", "The remaining notes are on the crystal's structure and ground state.", "r²SCAN puts the magnetic metals Cr, Fe and Co too low in energy beside many of their compounds, so one that has been made can seem unstable, most of all where that element is among its competing phases.", "r²SCAN can give a metal moments that are too large, or that the real one lacks, and can choose the wrong order."], "caution": "Some of these results are doubtful; see the notes after them.", "structure": {"cell": {"a": 3.789, "c": 11.36}, "sites": [["Fe", "1a", 0, 0, 0], ["Rh", "1c", 0.5, 0.5, 0], ["Rh", "2e", 0, 0.5, 0.5], ["Rh", "2h", 0.5, 0.5, 0.3321], ["Rh", "4i", 0, 0.5, 0.1643], ["Zn", "2g", 0, 0, 0.3332]], "relaxed_in": "r²SCAN", "starting_structure": "a calculated one from the Alexandria database"}, "values": {"sites": {"Fe": {"Vzz_1e21_V_per_m2": -0.3, "asymmetry": 0.0}, "Rh1": {"Vzz_1e21_V_per_m2": -0.34, "asymmetry": 0.0}, "Rh2": {"Vzz_1e21_V_per_m2": null}, "Rh3": {"Vzz_1e21_V_per_m2": null}, "Rh4": {"Vzz_1e21_V_per_m2": null}, "Zn": {"Vzz_1e21_V_per_m2": 0.19, "asymmetry": 0.0, "Vzz_axis": "along c", "isotope": "67Zn", "quadrupole_coupling_size_MHz": 0.559, "highest_NQR_line_MHz": 0.168}}}, "ground_state": {"method": "r²SCAN", "program": "dft", "energy_above_hull_meV_per_atom": 80, "magnetic_order": "ferromagnetic", "kind_of_order_is_decided_in_this_method": false}, "notes_on_the_results": {"notes": ["In 10²¹ V/m², Vzz comes out as −0.29 (asymmetry 0.15) at Rh2, −0.01 (asymmetry 0.00) at Rh3 and −0.17 (asymmetry 0.90) at Rh4. That isn't given as a value, since it changes much with the k-points.", "At Zn, a coarser mesh of k-points changes the gradient by 7%.", "At Fe and Rh1, a coarser mesh of k-points may change the gradient by up to a quarter, or by 0.04 × 10²¹ V/m² where it is small.", "Where the asymmetry is near 1, Vzz's sign and axis say little.", "The remaining notes are on the crystal's structure and ground state.", "The magnetic order is undecided, since the lowest states are too close to rank with confidence."]}, "run_times": {"this_property": ["r²SCAN single point with electric field gradients, 2 runs (12 atoms, spin-polarised): 16 s (486 k-points) and 59 s (1,152 k-points) on 16 vCPUs."]}}